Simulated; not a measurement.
{"material": "R-3m Sb(0001) on R-3c Ni₃C(10-14)", "family": "joints between two conductors", "design": {"substrate": "Ni3C", "film": "Sb", "fit": 1}, "method": "One abrupt interface between two stoichiometric slabs in vacuum, at 0 K, with the film strained to the substrate. Indices are on the axes of each space group's standard setting. Each crystal was relaxed beforehand in r²SCAN+rVV10 in VASP. The learned potential PET-MAD ranked its faces and endings, and with D3 chose the arrangement, and but for magnetic metals and some other magnets set the film's thinning and inner displacements and each slab's far face, which DFT holds as they are. r²SCAN+rVV10 in our DFT code (PAW, 480 eV, dipole correction) relaxed up to 6 Å on each side of the interface, and the same atoms of each slab alone, for up to three pairs of endings. The values are those of the pair with the highest work of separation less the cost of its two cuts, which is the potential's less what the bare slabs gain in DFT.", "check_against_measurements": {"summary": "The works were compared with published values for 30 pairs. The 6 pairs of solid elements, whose values rest on estimated surface energies, were 0.27 J/m² off (root mean square), but the 24 of a metal on a carbide, nitride or boride, mostly measured as liquid drops and then raised by 28% (the median by which the solid metals' calculated surface energies exceed their liquids' measured surface tensions), were 1.3 J/m² too high on average, and their differences hardly beat predicting none (1.15 against 1.26 J/m²). The work functions of 41 faces, nearly all of elements, were 0.31 eV off, and 0.11 eV too low on average. Works between other compounds, and the distance, are unchecked. About a fifth of the library was added after this comparison: most of its magnets, ordered alloys and semimetals, every crystal of over 24 atoms, and those with Pr, Nd or a noble gas.", "properties": {"work of separation": {"bar": "missed, with an error in a change of 1.18 J/m², against a bar of 0.45 and 1.44 for predicting no change", "least_change_taken_as_resolved": "1.45 J/m²"}, "contact potential": {"bar": "missed, with an error in a change of 0.41 eV, against a bar of 0.30 and 0.82 for predicting no change", "least_change_taken_as_resolved": "0.45 eV"}}}, "warnings": ["Nothing tests how far the two crystals would react in time, or whether this interface could be grown. Other faces, endings or oxygen contents can give very different values."], "caution": "Some of these results are doubtful; see the notes after them.", "substrate": {"formula": "Ni3C", "space_group": "R-3c", "lattice_lengths_A": [4.548, 4.548, 12.779], "face": "(10-14)", "cells_in_the_ending": 1, "outer_planes_before_relaxing": "Ni₂, Ni₂ at 0.9 Å, Ni₂C₂ at 1.7 Å, Ni₂ at 2.5 Å", "on_the_relaxed_bare_face": "each element's outermost atom lies at a depth of 0.0 Å for Ni and 1.4 Å for C", "bare_work_function_eV": 4.35}, "film": {"formula": "Sb", "space_group": "R-3m", "lattice_lengths_A": [4.33, 4.33, 11.337], "face": "(0001)", "cells_in_the_ending": 1, "outer_planes_before_relaxing": "Sb, Sb at 1.5 Å", "note": "The lattice lengths are the unstrained crystal's, and the bare levels the strained film's.", "bare_work_function_eV": 4.12}, "fit": "10 cells of Sb(0001) on 5 of Ni₃C(10-14), with [4-510] along [04-4-1], in 153.8 Å² and 280 atoms; the film is strained by −0.4% and −4.9% in the plane and +3.6% along its normal", "values": {"work_of_separation_J_per_m2": 2.73, "shortest_distance_across_A": 2.49, "contact_potential_eV": -0.23}, "standard_errors": {}, "definitions": {"work_of_separation_J_per_m2": "The energy to part the interface into two relaxed slabs, with the film still strained.", "shortest_distance_across_A": "The shortest distance between an atom of the substrate and one of the film.", "contact_potential_eV": "The film's work function less the substrate's, on the bare faces that join."}, "search": ["the learned potential PET-MAD, with D3's dispersion, relaxed 48 placings of 3 pairs of endings, and has a work of separation of 2.73 J/m² for this one", "Ni₃C ends, before relaxing and in one cell of its face, in Ni₂, Ni₂ at 0.9 Å, Ni₂C₂ at 1.7 Å, Ni₂ at 2.5 Å", "Sb ends, before relaxing and in one cell of its face, in Sb, Sb at 1.5 Å"], "other_endings": ["in the same DFT with Ni₃C ending in Ni₂, Ni₂C₂ at 0.8 Å, Ni₂ at 1.6 Å, Ni₂ at 2.5 Å, which ranks 1.01 J/m² behind: contact potential −0.67 eV and work of separation 1.52 J/m², with a bare work function of 4.79 eV for Ni₃C and Sb–Ni nearest across (its joined cell's furthest atom, of Sb, moved 0.96 Å)", "in the same DFT with Ni₃C ending in Ni₂C₂, Ni₂ at 0.8 Å, Ni₂ at 1.7 Å, Ni₂C₂ at 2.5 Å, which ranks 1.57 J/m² behind: contact potential −1.34 eV and work of separation 1.17 J/m², with a bare work function of 5.46 eV for Ni₃C and Sb–C nearest across (its joined cell's furthest atom, of Sb, moved 1.40 Å; less sure, for a rearranged joined cell)"], "bonding": "shortest distance across 2.49 Å (Sb–Ni, the film's atom first); contacts within 1.17 times their covalent radii and 0.7 Å of both atoms' shortest: Sb–Ni 45.5 per nm² at 2.49–2.79 Å", "structure": {"cell_A": [[-9.096, 6.762, 0.0], [-4.548, -13.524, 0.0], [0.0, 0.0, 40.32]], "symbols": "Ni Ni C C Ni Ni Ni Ni Ni Ni C C Ni Ni Ni Ni Ni Ni C C Ni Ni Ni Ni Ni Ni C C Ni Ni Ni Ni Ni Ni C C Ni Ni Ni Ni Ni Ni C C Ni Ni Ni Ni Ni Ni C C Ni Ni Ni Ni Ni Ni C C Ni Ni Ni Ni Ni Ni C C Ni Ni Ni Ni Ni Ni C C Ni Ni Ni Ni Ni Ni C C Ni Ni Ni Ni Ni Ni C C Ni Ni Ni Ni Ni Ni C C Ni Ni Ni Ni Ni Ni C C Ni Ni Ni Ni Ni Ni C C Ni Ni Ni Ni Ni Ni C C Ni Ni Ni Ni Ni Ni C C Ni Ni Ni Ni Ni Ni C C Ni Ni Ni Ni Ni Ni C C Ni Ni Ni Ni Ni Ni C C Ni Ni Ni Ni Ni Ni C C Ni Ni Ni Ni Ni Ni C C Ni Ni Ni Ni Ni Ni C C Ni Ni Ni Ni Ni Ni C C Ni Ni Ni Ni Ni Ni C C Ni Ni Ni Ni Sb Sb Sb Sb Sb Sb Sb Sb Sb Sb Sb Sb Sb Sb Sb Sb Sb Sb Sb Sb Sb Sb Sb Sb Sb Sb Sb Sb Sb Sb Sb Sb Sb Sb Sb Sb Sb Sb Sb Sb Sb Sb Sb Sb Sb Sb Sb Sb Sb Sb Sb Sb Sb Sb Sb Sb Sb Sb Sb Sb Sb Sb Sb Sb Sb Sb Sb Sb Sb Sb Sb Sb Sb Sb Sb Sb Sb Sb Sb Sb", "substrate_atoms": 200, "positions_from_the_learned_potential_A": [[-6.16, -3.41, 7.05], [-7.49, -0.03, 7.05], [-6.77, -5.13, 6.91], [-6.88, -1.74, 6.91], [-8.37, -2.45, 7.7], [-5.27, -5.83, 7.7], [-7.59, -4.76, 8.52], [-6.05, -1.37, 8.52], [-8.31, -0.39, 9.4], [-5.34, -3.77, 9.4], [-4.55, -2.08, 9.37], [-4.55, -5.46, 9.37], [-6.08, -6.16, 10.17], [-7.56, -2.78, 10.17], [-5.29, -1.72, 11.04], [-8.35, -5.1, 11.04], [-6.03, -4.11, 11.84], [-7.61, -0.72, 11.84], [-6.82, -5.8, 11.84], [-6.82, -2.41, 11.84], [-8.36, -3.11, 12.65], [-5.29, -6.49, 12.65], [-7.56, -5.43, 13.51], [-6.08, -2.05, 13.51], [-8.31, -1.07, 14.33], [-5.33, -4.44, 14.32], [-4.55, -2.75, 14.32], [-4.55, -6.13, 14.32], [-6.08, -0.06, 15.13], [-7.56, -3.44, 15.12], [-5.3, -2.36, 15.99], [-8.32, -5.77, 16.0], [-6.04, -4.78, 16.81], [-7.61, -1.4, 16.8], [-6.81, -6.5, 16.82], [-6.81, -3.09, 16.79], [-8.36, -3.74, 17.57], [-5.26, -0.3, 17.67], [-7.5, -6.29, 18.59], [-6.07, -2.66, 18.49], [-6.16, 3.35, 7.05], [-12.04, -6.79, 7.05], [-6.77, 1.64, 6.91], [-6.88, 5.02, 6.91], [-8.37, 4.32, 7.7], [-5.27, 0.94, 7.7], [-7.59, 2.0, 8.52], [-10.6, -8.14, 8.52], [-12.86, -7.15, 9.4], [-5.34, 2.99, 9.4], [-9.1, -8.84, 9.37], [-4.55, 1.3, 9.37], [-6.08, 0.6, 10.17], [-7.56, 3.98, 10.17], [-9.84, -8.48, 11.04], [-8.35, 1.67, 11.04], [-6.03, 2.66, 11.84], [-12.16, -7.49, 11.84], [-6.82, 0.97, 11.84], [-6.82, 4.35, 11.84], [-8.36, 3.65, 12.65], [-5.29, 0.27, 12.65], [-7.57, 1.3, 13.51], [-10.62, -8.82, 13.5], [-8.32, 5.69, 14.29], [-5.33, 2.31, 14.31], [-9.09, -9.52, 14.3], [-4.55, 0.62, 14.32], [-10.63, -6.83, 15.08], [-7.57, 3.28, 15.05], [-9.84, -9.17, 15.95], [-8.32, 0.96, 16.01], [-6.02, 1.97, 16.84], [-7.63, 5.34, 16.71], [-6.79, 0.28, 16.82], [-6.84, 3.63, 16.68], [-8.33, 2.98, 17.56], [-9.81, -7.14, 17.5], [-7.52, 0.49, 18.57], [-6.13, 4.15, 18.31], [-1.61, -3.41, 7.05], [-2.94, -0.03, 7.05], [-2.22, -5.13, 6.91], [-2.33, -1.74, 6.91], [-3.82, -2.45, 7.7], [-9.82, 0.94, 7.7], [-3.04, -4.76, 8.52], [-1.5, -1.37, 8.52], [-3.76, -0.39, 9.4], [-9.88, 2.99, 9.4], [-9.1, 4.68, 9.37], [-9.1, 1.3, 9.37], [-10.63, 0.6, 10.17], [-3.01, -2.78, 10.17], [-0.74, -1.72, 11.04], [-3.81, -5.1, 11.04], [-1.48, -4.11, 11.84], [-3.07, -0.72, 11.84], [-2.27, -5.8, 11.84], [-2.27, -2.41, 11.84], [-3.81, -3.11, 12.65], [-9.84, 0.27, 12.65], [-3.02, -5.44, 13.51], [-1.54, -2.06, 13.51], [-3.77, -1.06, 14.3], [-9.88, 2.3, 14.31], [-9.11, 4.0, 14.31], [-9.09, 0.62, 14.33], [-1.53, -0.07, 15.09], [-3.01, -3.45, 15.1], [-9.85, 4.35, 15.98], [-3.79, -5.78, 16.0], [-10.57, 1.94, 16.8], [-3.03, -1.43, 16.75], [-2.29, -6.51, 16.81], [-2.26, -3.14, 16.78], [-3.83, -3.74, 17.55], [-0.71, -0.38, 17.57], [-3.05, -6.15, 18.51], [-1.47, -2.85, 18.49], [-6.16, -10.17, 7.05], [-7.49, -6.79, 7.05], [-2.22, 1.64, 6.91], [-6.88, -8.51, 6.91], [-8.37, -9.21, 7.7], [-5.27, -12.59, 7.7], [-3.04, 2.0, 8.52], [-6.05, -8.14, 8.52], [-8.31, -7.15, 9.4], [-5.34, -10.53, 9.4], [-4.55, -8.84, 9.37], [-4.55, -12.22, 9.37], [-1.53, 0.6, 10.17], [-7.56, -9.54, 10.17], [-5.29, -8.48, 11.04], [-3.81, 1.67, 11.04], [-6.03, -10.87, 11.84], [-7.61, -7.49, 11.84], [-2.27, 0.97, 11.84], [-6.82, -9.18, 11.84], [-8.36, -9.87, 12.65], [-0.74, 0.27, 12.65], [-3.02, 1.32, 13.51], [-6.08, -8.81, 13.51], [-8.31, -7.82, 14.31], [-5.33, -11.2, 14.31], [-4.56, -9.51, 14.32], [-4.54, -12.89, 14.31], [-6.08, -6.82, 15.12], [-7.56, -10.22, 15.1], [-5.33, -9.15, 15.99], [-3.81, 0.96, 16.0], [-6.04, -11.56, 16.76], [-7.6, -8.18, 16.75], [-2.26, 0.26, 16.76], [-6.85, -9.9, 16.79], [-8.35, -10.61, 17.61], [-5.26, -7.09, 17.61], [-2.98, 0.62, 18.47], [-6.06, -9.55, 18.48], [-10.71, -3.41, 7.05], [-2.94, -6.79, 7.05], [-11.32, -5.13, 6.91], [-11.42, -1.74, 6.91], [-3.82, -9.21, 7.7], [-9.82, -5.83, 7.7], [-12.14, -4.76, 8.52], [-10.6, -1.37, 8.52], [-3.76, -7.15, 9.4], [-9.88, -3.77, 9.4], [-9.1, -2.08, 9.37], [-9.1, -5.46, 9.37], [-10.63, -6.16, 10.17], [-12.11, -2.78, 10.17], [-9.84, -1.72, 11.04], [-12.9, -5.1, 11.04], [-10.58, -4.11, 11.84], [-3.07, -7.49, 11.84], [-11.37, -5.8, 11.84], [-11.37, -2.41, 11.84], [-3.81, -9.87, 12.65], [-9.84, -6.49, 12.65], [-12.11, -5.43, 13.51], [-10.63, -2.05, 13.51], [-3.77, -7.82, 14.32], [-9.87, -4.45, 14.31], [-9.1, -2.75, 14.33], [-9.08, -6.13, 14.32], [-10.63, -0.07, 15.13], [-12.12, -3.45, 15.1], [-9.87, -2.41, 16.0], [-12.89, -5.77, 15.98], [-10.59, -4.81, 16.76], [-3.08, -8.19, 16.83], [-11.38, -6.51, 16.75], [-11.4, -3.14, 16.77], [-3.87, -10.5, 17.58], [-9.83, -0.38, 17.6], [-12.05, -6.22, 18.49], [-10.76, -2.9, 18.52], [-9.74, -7.61, 33.41], [-11.43, -5.84, 31.85], [-9.03, -5.45, 29.44], [-10.71, -3.68, 27.89], [-11.46, -5.91, 25.55], [-9.1, -5.5, 23.95], [-9.84, -7.92, 21.82], [-9.69, -5.19, 19.19], [-4.74, -13.02, 33.41], [-6.43, -11.25, 31.85], [-4.03, -10.86, 29.44], [-5.71, -9.09, 27.89], [-6.46, -11.32, 25.55], [-4.06, -10.9, 23.98], [-12.09, -6.07, 21.18], [-5.24, -11.94, 19.24], [-10.65, -3.55, 33.41], [-3.24, -8.55, 31.85], [-9.94, -1.39, 29.44], [-2.53, -6.39, 27.89], [-3.28, -8.62, 25.55], [-9.96, -1.44, 23.97], [-10.92, -3.37, 21.18], [-3.86, -8.5, 19.34], [-7.47, -0.84, 33.41], [-9.15, 0.92, 31.85], [-6.76, 1.31, 29.44], [-8.44, 3.08, 27.89], [-9.19, 0.85, 25.55], [-6.82, 1.29, 23.95], [-6.27, -0.79, 20.55], [-9.74, 1.56, 19.3], [-4.29, 1.86, 33.41], [-5.97, 3.63, 31.85], [-8.12, -9.51, 29.44], [-9.81, -7.74, 27.89], [-6.0, 3.56, 25.55], [-8.16, -9.55, 23.99], [-3.66, 1.39, 20.8], [-6.22, 2.23, 19.82], [-5.65, -8.96, 33.41], [-7.34, -7.19, 31.85], [-4.94, -6.8, 29.44], [-6.62, -5.04, 27.89], [-7.37, -7.26, 25.55], [-4.96, -6.84, 23.95], [-6.25, -9.44, 21.15], [-8.47, -8.62, 19.19], [-2.47, -6.25, 33.41], [-4.15, -4.49, 31.85], [-1.75, -4.1, 29.44], [-3.44, -2.33, 27.89], [-4.18, -4.56, 25.55], [-1.75, -4.16, 24.06], [-2.97, -5.61, 21.15], [-5.26, -5.0, 19.31], [-8.38, 3.21, 33.41], [-0.97, -1.78, 31.85], [-7.67, 5.37, 29.44], [-4.8, -13.15, 27.89], [-1.0, -1.85, 25.55], [-7.7, 5.27, 23.96], [-8.26, 3.12, 21.84], [-8.4, 4.99, 19.27], [-6.56, -4.9, 33.41], [-8.25, -3.14, 31.85], [-5.85, -2.74, 29.44], [-7.53, -0.98, 27.89], [-8.28, -3.21, 25.55], [-5.86, -2.79, 23.99], [-7.24, -6.61, 21.26], [-8.61, -1.86, 19.26], [-3.38, -2.2, 33.41], [-5.06, -0.43, 31.85], [-2.66, -0.04, 29.44], [-4.35, 1.73, 27.89], [-5.09, -0.5, 25.55], [-2.7, -0.09, 23.96], [-2.08, -2.82, 21.21], [-3.78, -1.7, 19.18]], "relaxed_positions_A": [[-6.16, -3.41, 7.05], [-7.49, -0.03, 7.05], [-6.77, -5.13, 6.91], [-6.88, -1.74, 6.91], [-8.37, -2.45, 7.7], [-5.27, -5.83, 7.7], [-7.59, -4.76, 8.52], [-6.05, -1.37, 8.52], [-8.31, -0.39, 9.4], [-5.34, -3.77, 9.4], [-4.55, -2.08, 9.37], [-4.55, -5.46, 9.37], [-6.08, -6.16, 10.17], [-7.56, -2.78, 10.17], [-5.29, -1.72, 11.04], [-8.35, -5.1, 11.04], [-6.03, -4.11, 11.84], [-7.61, -0.72, 11.84], [-6.82, -5.8, 11.84], [-6.82, -2.41, 11.84], [-8.36, -3.11, 12.65], [-5.29, -6.49, 12.65], [-7.57, -5.43, 13.51], [-6.08, -2.06, 13.51], [-8.32, -1.07, 14.31], [-5.34, -4.44, 14.33], [-4.55, -2.76, 14.32], [-4.54, -6.12, 14.33], [-6.11, -0.07, 15.07], [-7.55, -3.44, 15.12], [-5.31, -2.38, 15.99], [-8.33, -5.79, 16.01], [-6.04, -4.79, 16.81], [-7.64, -1.44, 16.77], [-6.81, -6.5, 16.8], [-6.8, -3.11, 16.81], [-8.35, -3.77, 17.58], [-5.23, -0.36, 17.5], [-7.52, -6.26, 18.55], [-6.09, -2.66, 18.54], [-6.16, 3.35, 7.05], [-12.04, -6.79, 7.05], [-6.77, 1.64, 6.91], [-6.88, 5.02, 6.91], [-8.37, 4.32, 7.7], [-5.27, 0.94, 7.7], [-7.59, 2.0, 8.52], [-10.6, -8.14, 8.52], [-12.86, -7.15, 9.4], [-5.34, 2.99, 9.4], [-9.1, -8.84, 9.37], [-4.55, 1.3, 9.37], [-6.08, 0.6, 10.17], [-7.56, 3.98, 10.17], [-9.84, -8.48, 11.04], [-8.35, 1.67, 11.04], [-6.03, 2.66, 11.84], [-12.16, -7.49, 11.84], [-6.82, 0.97, 11.84], [-6.82, 4.35, 11.84], [-8.36, 3.65, 12.65], [-5.29, 0.27, 12.65], [-7.58, 1.32, 13.51], [-10.63, -8.82, 13.51], [-8.31, 5.7, 14.32], [-5.34, 2.32, 14.31], [-9.11, -9.51, 14.32], [-4.55, 0.62, 14.31], [-10.64, -6.82, 15.09], [-7.55, 3.31, 15.08], [-9.86, -9.17, 15.99], [-8.34, 0.96, 16.01], [-6.06, 1.93, 16.76], [-7.61, 5.32, 16.78], [-6.82, 0.22, 16.77], [-6.83, 3.62, 16.76], [-8.37, 3.0, 17.56], [-9.82, -7.14, 17.53], [-7.41, 0.4, 18.58], [-6.13, 3.92, 18.5], [-1.61, -3.41, 7.05], [-2.94, -0.03, 7.05], [-2.22, -5.13, 6.91], [-2.33, -1.74, 6.91], [-3.82, -2.45, 7.7], [-9.82, 0.94, 7.7], [-3.04, -4.76, 8.52], [-1.5, -1.37, 8.52], [-3.76, -0.39, 9.4], [-9.88, 2.99, 9.4], [-9.1, 4.68, 9.37], [-9.1, 1.3, 9.37], [-10.63, 0.6, 10.17], [-3.01, -2.78, 10.17], [-0.74, -1.72, 11.04], [-3.81, -5.1, 11.04], [-1.48, -4.11, 11.84], [-3.07, -0.72, 11.84], [-2.27, -5.8, 11.84], [-2.27, -2.41, 11.84], [-3.81, -3.11, 12.65], [-9.84, 0.27, 12.65], [-3.01, -5.44, 13.51], [-1.53, -2.06, 13.51], [-3.77, -1.07, 14.31], [-9.88, 2.32, 14.34], [-9.1, 4.01, 14.32], [-9.1, 0.63, 14.33], [-1.54, -0.07, 15.08], [-3.0, -3.45, 15.1], [-9.86, 4.36, 15.99], [-3.78, -5.76, 16.01], [-10.58, 1.94, 16.83], [-3.04, -1.43, 16.77], [-2.28, -6.5, 16.8], [-2.27, -3.14, 16.79], [-3.84, -3.71, 17.59], [-0.72, -0.35, 17.55], [-3.0, -6.13, 18.53], [-1.51, -2.88, 18.51], [-6.16, -10.17, 7.05], [-7.49, -6.79, 7.05], [-2.22, 1.64, 6.91], [-6.88, -8.51, 6.91], [-8.37, -9.21, 7.7], [-5.27, -12.59, 7.7], [-3.04, 2.0, 8.52], [-6.05, -8.14, 8.52], [-8.31, -7.15, 9.4], [-5.34, -10.53, 9.4], [-4.55, -8.84, 9.37], [-4.55, -12.22, 9.37], [-1.53, 0.6, 10.17], [-7.56, -9.54, 10.17], [-5.29, -8.48, 11.04], [-3.81, 1.67, 11.04], [-6.03, -10.87, 11.84], [-7.61, -7.49, 11.84], [-2.27, 0.97, 11.84], [-6.82, -9.18, 11.84], [-8.36, -9.87, 12.65], [-0.74, 0.27, 12.65], [-3.02, 1.32, 13.51], [-6.08, -8.81, 13.51], [-8.31, -7.82, 14.31], [-5.33, -11.2, 14.31], [-4.55, -9.5, 14.32], [-4.54, -12.89, 14.32], [-6.09, -6.8, 15.1], [-7.55, -10.21, 15.07], [-5.3, -9.11, 15.98], [-3.78, 0.98, 15.96], [-6.05, -11.56, 16.73], [-7.59, -8.18, 16.75], [-2.28, 0.25, 16.75], [-6.81, -9.88, 16.74], [-8.36, -10.55, 17.5], [-5.24, -7.05, 17.6], [-3.0, 0.61, 18.48], [-6.08, -9.55, 18.47], [-10.71, -3.41, 7.05], [-2.94, -6.79, 7.05], [-11.32, -5.13, 6.91], [-11.42, -1.74, 6.91], [-3.82, -9.21, 7.7], [-9.82, -5.83, 7.7], [-12.14, -4.76, 8.52], [-10.6, -1.37, 8.52], [-3.76, -7.15, 9.4], [-9.88, -3.77, 9.4], [-9.1, -2.08, 9.37], [-9.1, -5.46, 9.37], [-10.63, -6.16, 10.17], [-12.11, -2.78, 10.17], [-9.84, -1.72, 11.04], [-12.9, -5.1, 11.04], [-10.58, -4.11, 11.84], [-3.07, -7.49, 11.84], [-11.37, -5.8, 11.84], [-11.37, -2.41, 11.84], [-3.81, -9.87, 12.65], [-9.84, -6.49, 12.65], [-12.11, -5.44, 13.51], [-10.63, -2.06, 13.51], [-3.75, -7.81, 14.32], [-9.88, -4.45, 14.32], [-9.1, -2.76, 14.33], [-9.09, -6.13, 14.33], [-10.64, -0.07, 15.12], [-12.1, -3.44, 15.07], [-9.86, -2.41, 16.0], [-12.88, -5.76, 16.0], [-10.59, -4.81, 16.77], [-3.06, -8.18, 16.8], [-11.38, -6.52, 16.78], [-11.39, -3.14, 16.76], [-3.86, -10.49, 17.54], [-9.83, -0.37, 17.6], [-12.05, -6.23, 18.54], [-10.77, -2.89, 18.52], [-9.86, -7.58, 33.58], [-11.54, -5.81, 32.02], [-9.14, -5.42, 29.61], [-10.83, -3.66, 28.06], [-11.58, -5.88, 25.72], [-9.17, -5.45, 24.16], [-10.01, -7.65, 22.11], [-9.75, -5.19, 19.23], [-4.86, -12.99, 33.58], [-6.54, -11.22, 32.02], [-4.14, -10.83, 29.61], [-5.83, -9.07, 28.06], [-6.57, -11.29, 25.72], [-4.18, -10.88, 24.14], [-12.27, -5.91, 21.22], [-5.24, -11.89, 19.16], [-10.77, -3.52, 33.58], [-3.36, -8.52, 32.02], [-10.05, -1.36, 29.61], [-2.64, -6.36, 28.06], [-3.39, -8.59, 25.72], [-10.07, -1.41, 24.14], [-11.18, -3.19, 21.18], [-3.89, -8.48, 19.28], [-7.58, -0.82, 33.58], [-9.27, 0.95, 32.02], [-6.87, 1.34, 29.61], [-8.56, 3.1, 28.06], [-9.3, 0.88, 25.72], [-6.89, 1.29, 24.15], [-6.44, -0.96, 20.72], [-9.62, 1.55, 19.3], [-4.4, 1.89, 33.58], [-6.09, 3.65, 32.02], [-8.24, -9.48, 29.61], [-9.92, -7.72, 28.06], [-6.12, 3.58, 25.72], [-8.29, -9.51, 24.12], [-3.11, 1.22, 21.1], [-5.26, 1.65, 19.23], [-5.77, -8.93, 33.58], [-7.45, -7.17, 32.02], [-5.05, -6.77, 29.61], [-6.74, -5.01, 28.06], [-7.48, -7.24, 25.72], [-5.07, -6.82, 24.13], [-6.42, -9.5, 21.14], [-8.46, -8.6, 19.14], [-2.58, -6.23, 33.58], [-4.27, -4.46, 32.02], [-1.87, -4.07, 29.61], [-3.55, -2.31, 28.06], [-4.3, -4.53, 25.72], [-1.88, -4.12, 24.2], [-2.89, -5.62, 21.12], [-5.27, -5.01, 19.32], [-8.49, 3.24, 33.58], [-1.08, -1.76, 32.02], [-7.78, 5.4, 29.61], [-4.92, -13.12, 28.06], [-1.12, -1.83, 25.72], [-7.78, 5.35, 24.15], [-6.82, 3.55, 21.1], [-8.47, 5.01, 19.24], [-6.67, -4.88, 33.58], [-8.36, -3.11, 32.02], [-5.96, -2.72, 29.61], [-7.65, -0.95, 28.06], [-8.39, -3.18, 25.72], [-5.98, -2.76, 24.14], [-7.36, -6.53, 21.17], [-8.61, -1.88, 19.24], [-3.49, -2.17, 33.58], [-5.18, -0.41, 32.02], [-2.78, -0.01, 29.61], [-4.46, 1.75, 28.06], [-5.21, -0.48, 25.72], [-2.79, -0.08, 24.17], [-2.06, -2.85, 21.15], [-3.83, -1.71, 19.24]], "largest_force_eV_per_A": 0.031}, "notes_on_the_results": {"warnings": ["Sb has few states at its Fermi level, which its faces, strain or doping can therefore move, and it's calculated without spin–orbit coupling.", "The joined cell has rearranged, moving an atom of Sb in Sb by 2.3 Å, and another search could end elsewhere."]}, "run_times": ["structure search with the learned potential PET-MAD and D3 (280 atoms): 965 s on 16 vCPUs (AMD EPYC).", "r²SCAN+rVV10 relaxation of a slab in our DFT code, 7 runs (80 to 280 atoms): 45 to 3,030 s each on 16 vCPUs (Intel Xeon).", "r²SCAN+rVV10 single point of a slab in our DFT code, 6 runs (200 to 280 atoms): 285 to 948 s each on 60 vCPUs (AMD EPYC, Intel Xeon).", "r²SCAN+rVV10 single point of a slab in our DFT code (80 atoms): 77 s on 16 vCPUs (Intel Xeon)."]}